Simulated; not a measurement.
{"material": "Os on GaSb(001)", "family": "semiconductors under one contact", "design": {"semiconductor": "GaSb", "face": "(001)", "contact": "Os"}, "name": "Os on GaSb(001)", "semiconductor": "GaSb", "semiconductor_face": "(001)", "contact": "Os", "contact_structure": "hcp", "contact_space_group": "P6_3/mmc", "spin": "none, so any magnetic order is left out", "terminating_element": null, "segregated_element": null, "method": "Periodic cells of alternating semiconductor and contact, each with two interfaces and its own orientation of the contact, which takes the strain. The learned potential PET-MAD chose each cell's endings and arrangement. Our DFT code then relaxed all but the semiconductor's middle in r²SCAN (PAW, 480 eV). A barrier joins r²SCAN's Fermi level to the bulk's HSE06 band edges through the electrostatic potential in that middle, with spin–orbit coupling in the valence edge. It and the interface energy are means of the cell's two interfaces. The interface energy is against the bulk semiconductor and the strained contact, whose strain energy is the learned potential's, at the chemical potentials given, which are in the middle of any range that is left free, and against the pure element for any added atoms. That with no reservoir has each cell at the potentials that favour it least, of those that the two crystals allow. A relaxation has settled once its forces are under 0.12 eV/Å and the next step promises under 0.03 eV, or once they are under 0.35 eV/Å and two steps have gained under 0.03 eV.", "check_against_measurements": {"summary": "The calculated electron barriers were compared with 84 published values, for cleanly laid metals and a few silicides on 16 semiconductors, and their difference between two semiconductors under one contact was 0.42 eV off (root mean square), or 0.38 eV without two partly finished cases. Diamond, SiC, GaN and ZnO were then set aside, as their barriers had been 0.6 to 1.2 eV off in separate checks of changing the contact, and on the other eleven it was 0.30 eV off, against 0.58 eV for predicting none, with barriers that were 0.16 eV too low on average, and nearly 0.4 eV on ZnS, ZnTe and CdTe. The difference between two contacts on one III–V crystal was worse than predicting none, and so was that between two nitrides or other such compounds on Si or Ge. On Ge, counting a later comparison, six of the seven contacts that were calculated under 0.35 eV measure 0.49 to 0.60. The ordered alloys, InAs, GaSb, AlSb, AlP, BP, BAs, BeTe, CdSe, the polar faces of CdS, compound contacts on any of these but Si and Ge, hole barriers, interface energies and the effect of changing the face are unchecked.", "properties": {"electron barrier": {"bar": "missed, with an error in a change of 0.42 eV, against a bar of 0.40 and 1.50 for predicting no change, once two partly finished cases are counted", "least_change_taken_as_resolved": "0.45 eV"}}, "failed": {"a barrier's change between two contacts on one III–V crystal": "an error in a change of 0.22 eV, against a bar of 0.40 and 0.17 for predicting no change", "a barrier's change between two nitrides or other such compounds on Si or Ge": "an error in a change of 0.36 eV, against a bar of 0.40 and 0.26 for predicting no change"}}, "notes": ["every interface is clean and at 0 K; the search lets the outer 3 to 4 Å of each crystal mix, which for a reactive metal can take up most or all of the contact, as that may be only 11 Å thick", "the search is short and can miss the lowest arrangement, and the barriers have no image lowering or band bending", "the k-mesh is shifted to leave out the zone's centre, so states at a band's very edge aren't sampled; a negative barrier means that the Fermi level lies in the band, and its size is rough", "VASP supplied the band edges' small steps from the k-mesh to the true extrema, and the spin–orbit shift"], "caution": "Some of these results are doubtful; see the notes after them.", "electron_barrier_eV": 0.34, "hole_barrier_eV": 0.2, "hse06_band_gap_eV": 0.54, "interface_energy_J_per_m2": 1.62, "interface_energy_with_no_reservoir_J_per_m2": 1.66, "values_are": "means over the cells", "cells_without_a_result": 0, "barrier_standard_error_eV": 0.09, "barrier_standard_error_is": "from these cells' scatter", "chemical_potentials_against_the_elements_eV": {"Ga": -0.23, "Sb": -0.23, "Os": 0.0}, "cells": [{"contact_face": "(10-10)", "contact_strains_percent": [5.6, 0.4], "area_angstrom2": 75.2, "formula": "Ga40Os66Sb35", "electron_barrier_eV": 0.2, "hole_barrier_eV": 0.34, "interface_energy_J_per_m2": 1.53, "k_mesh": [4, 4, 1], "largest_force_eV_per_angstrom": 0.109, "relaxation_settled": true, "thickest_mixed_layer_angstrom": 0.0, "contact_atoms": 66, "contact_atoms_over_3.6_angstrom_from_the_semiconductors": 36, "structure_from_the_learned_potential": {"lattice_angstrom": [[8.672, 0.0, 0.0], [0.0, 8.672, 0.0], [0.717, 0.37, 39.714]], "species": ["Os", "Os", "Os", "Os", "Os", "Os", "Os", "Os", "Os", "Os", "Os", "Os", "Os", "Os", "Os", "Os", "Os", "Os", "Os", "Os", "Os", "Os", "Os", "Os", "Ga", "Ga", "Sb", "Ga", "Ga", "Sb", "Ga", "Ga", "Sb", "Sb", "Sb", "Sb", "Sb", "Ga", "Ga", "Ga", "Ga", "Sb", "Sb", "Sb", "Sb", "Ga", "Ga", "Ga", "Ga", "Sb", "Sb", "Sb", "Sb", "Ga", "Ga", "Ga", "Ga", "Sb", "Sb", "Sb", "Sb", "Ga", "Ga", "Ga", "Ga", "Sb", "Sb", "Sb", "Sb", "Ga", "Ga", "Ga", "Ga", "Sb", "Sb", "Sb", "Sb", "Ga", "Ga", "Ga", "Ga", "Sb", "Sb", "Sb", "Sb", "Ga", "Ga", "Ga", "Ga", "Sb", "Sb", "Sb", "Sb", "Ga", "Ga", "Ga", "Ga", "Ga", "Ga", "Os", "Os", "Os", "Os", "Os", "Os", "Os", "Os", "Os", "Os", "Os", "Os", "Os", "Os", "Os", "Os", "Os", "Os", "Os", "Os", "Os", "Os", "Os", "Os", "Os", "Os", "Os", "Os", "Os", "Os", "Os", "Os", "Os", "Os", "Os", "Os", "Os", "Os", "Os", "Os", "Os", "Os"], "cartesian_positions_angstrom": [[2.893, 8.31, -17.138], [5.793, 8.31, -17.147], [8.678, 8.312, -17.13], [2.886, 3.972, -17.112], [5.801, 3.972, -17.12], [8.679, 3.967, -17.105], [4.345, 1.817, -16.387], [4.345, 6.136, -16.39], [1.442, 6.138, -16.378], [7.241, 6.138, -16.381], [7.245, 1.805, -16.362], [1.437, 1.805, -16.357], [4.347, 8.33, -14.878], [7.255, 8.313, -14.841], [1.43, 8.312, -14.838], [4.347, 3.978, -14.829], [1.462, 3.958, -14.811], [7.224, 3.958, -14.814], [0.008, 6.111, -14.088], [2.928, 6.173, -14.078], [5.763, 6.172, -14.076], [5.809, 1.798, -14.056], [2.882, 1.798, -14.059], [0.008, 1.845, -13.941], [5.785, 8.344, -12.64], [2.904, 8.345, -12.641], [0.007, 8.167, -12.447], [1.467, 5.089, -12.355], [7.222, 5.083, -12.356], [4.344, 3.045, -12.244], [7.152, 2.223, -11.832], [1.532, 2.226, -11.836], [4.346, 6.02, -11.782], [6.486, 0.152, -10.054], [2.184, 0.153, -10.058], [6.696, 4.202, -9.938], [1.978, 4.2, -9.939], [4.334, 4.368, -8.548], [8.672, 8.574, -8.535], [4.333, 0.113, -8.487], [0.0, 4.272, -8.27], [4.336, 6.553, -6.981], [4.336, 2.235, -6.906], [0.001, 6.498, -6.883], [0.0, 2.047, -6.882], [6.504, 2.168, -5.366], [6.504, 6.504, -5.366], [2.168, 2.168, -5.366], [2.168, 6.504, -5.366], [6.504, 4.336, -3.833], [6.504, 8.672, -3.833], [2.168, 4.336, -3.833], [2.168, 8.672, -3.833], [0.0, 0.0, -2.3], [0.0, 4.336, -2.3], [4.336, 0.0, -2.3], [4.336, 4.336, -2.3], [0.0, 2.168, -0.766], [0.0, 6.504, -0.766], [4.336, 2.168, -0.766], [4.336, 6.504, -0.766], [2.168, 6.504, 0.766], [2.168, 2.168, 0.766], [6.504, 6.504, 0.766], [6.504, 2.168, 0.766], [2.168, 8.672, 2.3], [2.168, 4.336, 2.3], [6.504, 8.672, 2.3], [6.504, 4.336, 2.3], [4.336, 4.336, 3.833], [4.336, 0.0, 3.833], [0.0, 4.336, 3.833], [0.0, 0.0, 3.833], [4.336, 6.504, 5.366], [4.336, 2.168, 5.366], [0.0, 6.504, 5.366], [0.0, 2.168, 5.366], [6.504, 2.166, 6.942], [6.504, 6.502, 6.942], [2.168, 2.166, 6.853], [2.168, 6.503, 6.853], [2.168, 4.334, 8.36], [2.168, -0.002, 8.361], [6.504, 4.334, 8.536], [6.504, 8.67, 8.536], [0.084, 0.0, 9.981], [0.084, 4.336, 9.98], [4.252, 4.337, 9.98], [4.252, 0.001, 9.98], [0.281, 2.168, 11.537], [0.281, 6.503, 11.537], [4.05, 6.503, 11.538], [4.05, 2.167, 11.538], [6.505, 4.346, 13.458], [6.505, 0.01, 13.458], [0.745, 4.34, 13.545], [0.745, 0.004, 13.544], [3.595, 0.004, 13.546], [3.595, 4.34, 13.547], [2.167, 2.17, 13.626], [2.167, 6.506, 13.626], [7.909, 2.178, 13.984], [7.909, 6.514, 13.984], [5.093, 6.514, 13.988], [5.093, 2.178, 13.988], [2.17, 0.01, 15.65], [2.171, 4.346, 15.65], [7.947, 0.01, 15.676], [7.946, 4.346, 15.677], [5.064, 4.346, 15.68], [5.064, 0.01, 15.679], [0.724, 6.513, 16.303], [0.723, 2.177, 16.304], [3.614, 6.512, 16.309], [3.614, 2.176, 16.31], [6.504, 2.177, 16.348], [6.504, 6.512, 16.347], [6.505, 4.344, 17.931], [6.505, 0.008, 17.928], [3.601, 4.344, 17.914], [3.601, 0.008, 17.91], [0.736, 4.344, 17.909], [0.737, 0.008, 17.906], [5.033, 6.512, 18.671], [5.033, 2.176, 18.674], [2.167, 6.512, 18.674], [2.167, 2.177, 18.675], [7.977, 6.512, 18.668], [7.977, 2.176, 18.669], [5.052, 4.342, 20.253], [5.052, 0.01, 20.249], [2.165, 4.344, 20.255], [2.166, 0.008, 20.252], [7.963, 4.343, 20.248], [7.962, 0.008, 20.245], [3.609, 6.508, 21.004], [3.603, 2.18, 21.014], [0.725, 6.508, 21.008], [0.725, 2.178, 21.008], [6.508, 6.508, 20.992], [6.514, 2.18, 21.001]]}, "structure_relaxed_in_r2scan": {"lattice_angstrom": [[8.672, 0.0, 0.0], [0.0, 8.672, 0.0], [0.716, 0.378, 39.684]], "species": ["Os", "Os", "Os", "Os", "Os", "Os", "Os", "Os", "Os", "Os", "Os", "Os", "Os", "Os", "Os", "Os", "Os", "Os", "Os", "Os", "Os", "Os", "Os", "Os", "Ga", "Ga", "Sb", "Ga", "Ga", "Sb", "Ga", "Ga", "Sb", "Sb", "Sb", "Sb", "Sb", "Ga", "Ga", "Ga", "Ga", "Sb", "Sb", "Sb", "Sb", "Ga", "Ga", "Ga", "Ga", "Sb", "Sb", "Sb", "Sb", "Ga", "Ga", "Ga", "Ga", "Sb", "Sb", "Sb", "Sb", "Ga", "Ga", "Ga", "Ga", "Sb", "Sb", "Sb", "Sb", "Ga", "Ga", "Ga", "Ga", "Sb", "Sb", "Sb", "Sb", "Ga", "Ga", "Ga", "Ga", "Sb", "Sb", "Sb", "Sb", "Ga", "Ga", "Ga", "Ga", "Sb", "Sb", "Sb", "Sb", "Ga", "Ga", "Ga", "Ga", "Ga", "Ga", "Os", "Os", "Os", "Os", "Os", "Os", "Os", "Os", "Os", "Os", "Os", "Os", "Os", "Os", "Os", "Os", "Os", "Os", "Os", "Os", "Os", "Os", "Os", "Os", "Os", "Os", "Os", "Os", "Os", "Os", "Os", "Os", "Os", "Os", "Os", "Os", "Os", "Os", "Os", "Os", "Os", "Os"], "cartesian_positions_angstrom": [[2.893, 8.303, -17.11], [5.788, 8.304, -17.11], [8.683, 8.31, -17.108], [2.874, 3.965, -17.081], [5.809, 3.964, -17.08], [8.682, 3.963, -17.093], [4.335, 1.811, -16.362], [4.338, 6.128, -16.364], [1.44, 6.132, -16.363], [7.251, 6.132, -16.368], [7.266, 1.8, -16.345], [1.426, 1.799, -16.331], [4.341, 8.317, -14.865], [7.261, 8.312, -14.836], [1.427, 8.309, -14.834], [4.341, 3.955, -14.817], [1.435, 3.945, -14.806], [7.257, 3.944, -14.808], [0.01, 6.113, -14.104], [2.903, 6.158, -14.108], [5.78, 6.156, -14.109], [5.784, 1.781, -14.072], [2.901, 1.78, -14.07], [0.011, 1.821, -13.915], [5.776, 8.326, -12.645], [2.908, 8.324, -12.641], [0.003, 8.153, -12.442], [1.453, 5.053, -12.379], [7.232, 5.067, -12.377], [4.344, 3.006, -12.243], [7.173, 2.263, -11.822], [1.515, 2.258, -11.817], [4.341, 6.041, -11.825], [6.493, 0.191, -10.072], [2.178, 0.184, -10.07], [6.681, 4.311, -9.941], [1.998, 4.31, -9.939], [4.34, 4.379, -8.547], [8.671, 8.543, -8.556], [4.336, 0.127, -8.492], [0.002, 4.273, -8.264], [4.336, 6.565, -6.975], [4.336, 2.246, -6.911], [0.0, 6.495, -6.869], [0.0, 2.031, -6.9], [6.504, 2.168, -5.366], [6.504, 6.504, -5.366], [2.168, 2.168, -5.366], [2.168, 6.504, -5.366], [6.504, 4.336, -3.833], [6.504, 8.672, -3.833], [2.168, 4.336, -3.833], [2.168, 8.672, -3.833], [0.0, 0.0, -2.3], [0.0, 4.336, -2.3], [4.336, 0.0, -2.3], [4.336, 4.336, -2.3], [0.0, 2.168, -0.766], [0.0, 6.504, -0.766], [4.336, 2.168, -0.766], [4.336, 6.504, -0.766], [2.168, 6.504, 0.766], [2.168, 2.168, 0.766], [6.504, 6.504, 0.766], [6.504, 2.168, 0.766], [2.168, 8.672, 2.3], [2.168, 4.336, 2.3], [6.504, 8.672, 2.3], [6.504, 4.336, 2.3], [4.336, 4.336, 3.833], [4.336, 0.0, 3.833], [0.0, 4.336, 3.833], [0.0, 0.0, 3.833], [4.336, 6.504, 5.366], [4.336, 2.168, 5.366], [0.0, 6.504, 5.366], [0.0, 2.168, 5.366], [6.504, 2.17, 6.945], [6.504, 6.506, 6.945], [2.168, 2.169, 6.86], [2.168, 6.506, 6.86], [2.168, 4.338, 8.368], [2.168, 0.002, 8.369], [6.504, 4.338, 8.531], [6.504, 8.674, 8.531], [0.079, 0.004, 9.992], [0.08, 4.34, 9.992], [4.257, 4.341, 9.991], [4.257, 0.005, 9.991], [0.313, 2.173, 11.569], [0.312, 6.51, 11.568], [4.024, 6.51, 11.567], [4.025, 2.174, 11.567], [6.504, 4.345, 13.481], [6.504, 0.008, 13.482], [0.73, 4.344, 13.587], [0.73, 0.009, 13.589], [3.606, 0.008, 13.585], [3.606, 4.344, 13.585], [2.17, 2.176, 13.596], [2.168, 6.513, 13.594], [7.908, 2.179, 14.018], [7.909, 6.513, 14.018], [5.1, 6.51, 14.016], [5.101, 2.178, 14.017], [2.17, 0.008, 15.654], [2.169, 4.344, 15.653], [7.941, 0.01, 15.685], [7.942, 4.345, 15.686], [5.066, 4.344, 15.685], [5.066, 0.009, 15.683], [0.707, 6.512, 16.311], [0.707, 2.177, 16.312], [3.632, 6.512, 16.311], [3.633, 2.177, 16.313], [6.501, 2.177, 16.328], [6.504, 6.513, 16.327], [6.502, 4.345, 17.92], [6.501, 0.009, 17.918], [3.607, 4.344, 17.902], [3.607, 0.008, 17.901], [0.735, 4.344, 17.9], [0.734, 0.009, 17.9], [5.032, 6.513, 18.666], [5.032, 2.178, 18.671], [2.17, 6.512, 18.673], [2.171, 2.177, 18.674], [7.976, 6.512, 18.663], [7.976, 2.176, 18.664], [5.053, 4.344, 20.245], [5.053, 0.01, 20.242], [2.165, 4.345, 20.246], [2.17, 0.01, 20.24], [7.961, 4.345, 20.24], [7.954, 0.01, 20.235], [3.616, 6.506, 20.999], [3.606, 2.183, 21.008], [0.721, 6.511, 20.994], [0.721, 2.176, 21.003], [6.506, 6.506, 21.002], [6.514, 2.183, 21.012]]}}, {"contact_face": "(0001)", "contact_strains_percent": [0.2, -3.6], "area_angstrom2": 94.0, "formula": "Ga39Os119Sb39", "electron_barrier_eV": 0.32, "hole_barrier_eV": 0.22, "interface_energy_J_per_m2": 1.67, "rough_electron_barriers_at_the_semiconductors_upper_and_lower_faces_from_the_field_in_its_middle_eV": [0.15, 0.49], "k_mesh": [4, 4, 1], "largest_force_eV_per_angstrom": 0.057, "relaxation_settled": true, "thickest_mixed_layer_angstrom": 0.0, "contact_atoms": 119, "contact_atoms_over_3.6_angstrom_from_the_semiconductors": 87, "structure_from_the_learned_potential": {"lattice_angstrom": [[4.336, 8.672, 0.0], [-8.672, 4.336, 0.0], [0.397, 1.509, 40.949]], "species": ["Os", "Os", "Os", "Os", "Os", "Os", "Os", "Os", "Os", "Os", "Os", "Os", "Os", "Os", "Os", "Os", "Os", "Os", "Os", "Os", "Os", "Os", "Os", "Os", "Os", "Os", "Os", "Os", "Os", "Ga", "Ga", "Ga", "Ga", "Sb", "Sb", "Sb", "Sb", "Sb", "Ga", "Ga", "Ga", "Ga", "Ga", "Sb", "Sb", "Sb", "Sb", "Sb", "Ga", "Ga", "Ga", "Ga", "Ga", "Sb", "Sb", "Sb", "Sb", "Sb", "Ga", "Ga", "Ga", "Ga", "Ga", "Sb", "Sb", "Sb", "Sb", "Sb", "Ga", "Ga", "Ga", "Ga", "Ga", "Sb", "Sb", "Sb", "Sb", "Sb", "Ga", "Ga", "Ga", "Ga", "Ga", "Sb", "Sb", "Sb", "Sb", "Sb", "Ga", "Ga", "Ga", "Ga", "Ga", "Sb", "Sb", "Sb", "Sb", "Sb", "Sb", "Sb", "Sb", "Sb", "Ga", "Ga", "Ga", "Ga", "Ga", "Os", "Os", "Os", "Os", "Os", "Os", "Os", "Os", "Os", "Os", "Os", "Os", "Os", "Os", "Os", "Os", "Os", "Os", "Os", "Os", "Os", "Os", "Os", "Os", "Os", "Os", "Os", "Os", "Os", "Os", "Os", "Os", "Os", "Os", "Os", "Os", "Os", "Os", "Os", "Os", "Os", "Os", "Os", "Os", "Os", "Os", "Os", "Os", "Os", "Os", "Os", "Os", "Os", "Os", "Os", "Os", "Os", "Os", "Os", "Os", "Os", "Os", "Os", "Os", "Os", "Os", "Os", "Os", "Os", "Os", "Os", "Os", "Os", "Os", "Os", "Os", "Os", "Os", "Os", "Os", "Os", "Os", "Os", "Os", "Os", "Os", "Os", "Os", "Os", "Os"], "cartesian_positions_angstrom": [[-4.077, 3.935, -14.855], [-0.339, 10.029, -14.848], [-2.354, 11.741, -14.845], [-0.037, 0.471, -14.829], [-3.5, 6.544, -14.824], [1.678, 8.286, -14.813], [-0.912, 7.421, -14.812], [0.554, 3.076, -14.804], [-5.54, 8.269, -14.797], [1.12, 5.679, -14.794], [-1.487, 4.816, -14.791], [-4.966, 10.885, -14.791], [-2.06, 2.216, -14.788], [-2.945, 9.156, -14.791], [-6.103, 5.67, -14.779], [0.036, 4.537, -12.714], [-3.998, 7.971, -12.686], [3.192, 8.021, -12.688], [-0.476, 1.916, -12.69], [-1.96, 6.301, -12.685], [-4.551, 5.383, -12.683], [0.617, 7.155, -12.674], [2.657, 5.4, -12.673], [1.182, 9.758, -12.669], [-1.394, 8.888, -12.667], [-7.169, 4.5, -12.657], [-3.454, 10.623, -12.636], [-6.601, 7.14, -12.621], [-2.532, 3.698, -12.618], [-5.136, 2.799, -12.532], [-0.045, 8.606, -10.54], [2.08, 7.011, -10.519], [-3.971, 12.269, -10.517], [-2.961, 9.133, -10.474], [-1.924, 2.029, -10.46], [-6.0, 5.433, -10.434], [-2.143, 5.079, -10.223], [2.058, 4.271, -10.138], [-4.215, 4.428, -8.522], [-0.093, 4.356, -8.492], [-4.58, 8.668, -8.326], [3.511, 8.543, -8.38], [0.912, 8.597, -8.279], [0.028, 10.844, -6.999], [-4.327, 6.496, -6.872], [-4.368, 10.842, -6.858], [-0.03, 2.117, -6.981], [0.021, 6.494, -6.89], [2.168, 6.504, -5.366], [-2.168, 2.168, -5.366], [-2.168, 6.504, -5.366], [-2.168, 10.84, -5.366], [-6.504, 6.504, -5.366], [2.168, 8.672, -3.833], [-2.168, 4.336, -3.833], [-2.168, 8.672, -3.833], [-6.504, 4.336, -3.833], [-6.504, 8.672, -3.833], [-4.336, 8.672, -2.3], [0.0, 0.0, -2.3], [0.0, 4.336, -2.3], [0.0, 8.672, -2.3], [-4.336, 4.336, -2.3], [-4.336, 10.84, -0.766], [0.0, 2.168, -0.766], [0.0, 6.504, -0.766], [0.0, 10.84, -0.766], [-4.336, 6.504, -0.766], [-2.168, 6.504, 0.766], [-2.168, 10.84, 0.766], [-6.504, 6.504, 0.766], [2.168, 6.504, 0.766], [-2.168, 2.168, 0.766], [-2.168, 8.672, 2.3], [-6.504, 4.336, 2.3], [-6.504, 8.672, 2.3], [2.168, 8.672, 2.3], [-2.168, 4.336, 2.3], [0.0, 4.336, 3.833], [0.0, 8.672, 3.833], [-4.336, 4.336, 3.833], [-4.336, 8.672, 3.833], [0.0, 0.0, 3.833], [0.0, 6.504, 5.366], [0.0, 10.84, 5.366], [-4.336, 6.504, 5.366], [-4.336, 10.84, 5.366], [0.0, 2.168, 5.366], [-6.494, 6.475, 6.938], [2.217, 6.509, 6.926], [-2.132, 2.295, 7.001], [-2.191, 6.398, 6.958], [-2.201, 10.82, 6.885], [2.913, 8.676, 8.331], [-3.028, 4.378, 8.416], [-5.731, 8.665, 8.36], [-2.77, 8.668, 8.366], [-7.166, 4.245, 8.402], [0.375, 6.291, 10.767], [0.434, 10.216, 10.772], [-0.14, 3.075, 10.8], [-5.223, 5.732, 10.838], [-2.319, 5.01, 10.935], [2.731, 8.287, 10.959], [-2.284, 9.174, 10.963], [-3.01, 12.095, 11.008], [-5.876, 8.667, 11.005], [0.955, 4.57, 12.911], [-1.109, 6.331, 13.02], [2.078, 9.784, 13.033], [-0.518, 8.926, 13.031], [-4.55, 12.386, 13.055], [-6.262, 4.587, 13.061], [-1.652, 3.679, 13.05], [-3.689, 5.449, 13.067], [1.546, 7.183, 13.05], [-2.545, 10.644, 13.066], [-5.69, 7.167, 13.098], [-4.246, 2.855, 13.09], [-3.105, 8.046, 13.099], [-5.094, 9.796, 13.102], [0.383, 1.935, 13.12], [0.446, 6.032, 15.157], [-0.988, 10.376, 15.169], [1.03, 8.642, 15.166], [-0.108, 3.445, 15.174], [-6.206, 8.658, 15.186], [-2.73, 2.572, 15.19], [-1.574, 7.77, 15.195], [-2.137, 5.17, 15.199], [-3.583, 9.51, 15.209], [-0.716, 0.833, 15.208], [-3.015, 12.112, 15.216], [-4.173, 6.904, 15.219], [3.058, 6.915, 15.212], [-6.762, 6.04, 15.222], [-4.748, 4.312, 15.225], [-2.526, 10.656, 17.401], [-3.106, 8.055, 17.406], [-3.682, 5.452, 17.402], [-4.265, 2.848, 17.401], [-4.556, 12.392, 17.402], [-5.134, 9.788, 17.4], [-5.712, 7.194, 17.402], [-6.289, 4.585, 17.407], [2.088, 9.786, 17.397], [1.508, 7.186, 17.385], [0.937, 4.589, 17.388], [0.357, 1.988, 17.396], [-0.507, 8.922, 17.392], [-1.08, 6.319, 17.391], [-1.658, 3.716, 17.392], [-3.596, 9.513, 19.579], [-4.174, 6.911, 19.579], [-4.751, 4.308, 19.58], [-0.994, 10.378, 19.576], [3.05, 6.91, 19.574], [-6.199, 8.646, 19.578], [-6.777, 6.045, 19.577], [-3.019, 12.113, 19.581], [1.028, 8.643, 19.573], [0.452, 6.043, 19.575], [-0.125, 3.443, 19.576], [-0.706, 0.841, 19.577], [-1.57, 7.777, 19.575], [-2.146, 5.176, 19.574], [-2.727, 2.575, 19.575], [-2.534, 10.657, 21.765], [-3.109, 8.055, 21.761], [-3.686, 5.454, 21.756], [-4.267, 2.851, 21.758], [-4.56, 12.39, 21.761], [-5.135, 9.789, 21.762], [-5.713, 7.187, 21.762], [-6.294, 4.586, 21.756], [2.09, 9.789, 21.758], [1.514, 7.187, 21.761], [0.937, 4.586, 21.764], [0.357, 1.985, 21.762], [-0.508, 8.922, 21.759], [-1.085, 6.32, 21.759], [-1.665, 3.719, 21.762], [-3.601, 9.514, 23.941], [-4.176, 6.91, 23.938], [-4.756, 4.311, 23.936], [-1.002, 10.38, 23.939], [3.05, 6.908, 23.942], [-6.196, 8.641, 23.945], [-6.774, 6.044, 23.941], [-3.026, 12.112, 23.941], [1.028, 8.644, 23.941], [0.451, 6.042, 23.94], [-0.127, 3.444, 23.941], [-0.711, 0.838, 23.939], [-1.57, 7.777, 23.939], [-2.145, 5.175, 23.942], [-2.729, 2.577, 23.939]]}, "structure_relaxed_in_r2scan": {"lattice_angstrom": [[4.336, 8.672, 0.0], [-8.672, 4.336, 0.0], [0.4, 1.505, 40.9]], "species": ["Os", "Os", "Os", "Os", "Os", "Os", "Os", "Os", "Os", "Os", "Os", "Os", "Os", "Os", "Os", "Os", "Os", "Os", "Os", "Os", "Os", "Os", "Os", "Os", "Os", "Os", "Os", "Os", "Os", "Ga", "Ga", "Ga", "Ga", "Sb", "Sb", "Sb", "Sb", "Sb", "Ga", "Ga", "Ga", "Ga", "Ga", "Sb", "Sb", "Sb", "Sb", "Sb", "Ga", "Ga", "Ga", "Ga", "Ga", "Sb", "Sb", "Sb", "Sb", "Sb", "Ga", "Ga", "Ga", "Ga", "Ga", "Sb", "Sb", "Sb", "Sb", "Sb", "Ga", "Ga", "Ga", "Ga", "Ga", "Sb", "Sb", "Sb", "Sb", "Sb", "Ga", "Ga", "Ga", "Ga", "Ga", "Sb", "Sb", "Sb", "Sb", "Sb", "Ga", "Ga", "Ga", "Ga", "Ga", "Sb", "Sb", "Sb", "Sb", "Sb", "Sb", "Sb", "Sb", "Sb", "Ga", "Ga", "Ga", "Ga", "Ga", "Os", "Os", "Os", "Os", "Os", "Os", "Os", "Os", "Os", "Os", "Os", "Os", "Os", "Os", "Os", "Os", "Os", "Os", "Os", "Os", "Os", "Os", "Os", "Os", "Os", "Os", "Os", "Os", "Os", "Os", "Os", "Os", "Os", "Os", "Os", "Os", "Os", "Os", "Os", "Os", "Os", "Os", "Os", "Os", "Os", "Os", "Os", "Os", "Os", "Os", "Os", "Os", "Os", "Os", "Os", "Os", "Os", "Os", "Os", "Os", "Os", "Os", "Os", "Os", "Os", "Os", "Os", "Os", "Os", "Os", "Os", "Os", "Os", "Os", "Os", "Os", "Os", "Os", "Os", "Os", "Os", "Os", "Os", "Os", "Os", "Os", "Os", "Os", "Os", "Os"], "cartesian_positions_angstrom": [[-4.084, 3.947, -14.85], [-0.344, 10.035, -14.846], [-2.357, 11.748, -14.847], [-0.043, 0.473, -14.818], [-3.511, 6.548, -14.817], [1.672, 8.288, -14.81], [-0.908, 7.428, -14.798], [0.54, 3.08, -14.788], [-5.533, 8.274, -14.775], [1.114, 5.672, -14.792], [-1.481, 4.821, -14.776], [-4.963, 10.887, -14.784], [-2.071, 2.214, -14.79], [-2.945, 9.161, -14.786], [-6.097, 5.67, -14.771], [0.017, 4.54, -12.69], [-3.981, 7.993, -12.669], [3.184, 8.012, -12.686], [-0.516, 1.926, -12.69], [-1.951, 6.296, -12.671], [-4.571, 5.407, -12.67], [0.616, 7.153, -12.675], [2.655, 5.413, -12.664], [1.188, 9.765, -12.663], [-1.399, 8.885, -12.672], [-7.182, 4.525, -12.673], [-3.451, 10.63, -12.638], [-6.612, 7.146, -12.594], [-2.527, 3.704, -12.638], [-5.142, 2.814, -12.561], [-0.029, 8.642, -10.547], [2.077, 7.034, -10.529], [-4.006, 12.316, -10.53], [-2.949, 9.134, -10.451], [-1.902, 2.038, -10.446], [-6.013, 5.468, -10.41], [-2.168, 5.073, -10.232], [2.044, 4.312, -10.135], [-4.196, 4.411, -8.515], [-0.129, 4.356, -8.518], [-4.587, 8.64, -8.336], [3.527, 8.539, -8.359], [0.898, 8.588, -8.291], [0.028, 10.825, -6.984], [-4.324, 6.478, -6.864], [-4.367, 10.821, -6.856], [-0.024, 2.114, -6.982], [0.02, 6.484, -6.895], [2.168, 6.504, -5.366], [-2.168, 2.168, -5.366], [-2.168, 6.504, -5.366], [-2.168, 10.84, -5.366], [-6.504, 6.504, -5.366], [2.168, 8.672, -3.833], [-2.168, 4.336, -3.833], [-2.168, 8.672, -3.833], [-6.504, 4.336, -3.833], [-6.504, 8.672, -3.833], [-4.336, 8.672, -2.3], [0.0, 0.0, -2.3], [0.0, 4.336, -2.3], [0.0, 8.672, -2.3], [-4.336, 4.336, -2.3], [-4.336, 10.84, -0.766], [0.0, 2.168, -0.766], [0.0, 6.504, -0.766], [0.0, 10.84, -0.766], [-4.336, 6.504, -0.766], [-2.168, 6.504, 0.766], [-2.168, 10.84, 0.766], [-6.504, 6.504, 0.766], [2.168, 6.504, 0.766], [-2.168, 2.168, 0.766], [-2.168, 8.672, 2.3], [-6.504, 4.336, 2.3], [-6.504, 8.672, 2.3], [2.168, 8.672, 2.3], [-2.168, 4.336, 2.3], [0.0, 4.336, 3.833], [0.0, 8.672, 3.833], [-4.336, 4.336, 3.833], [-4.336, 8.672, 3.833], [0.0, 0.0, 3.833], [0.0, 6.504, 5.366], [0.0, 10.84, 5.366], [-4.336, 6.504, 5.366], [-4.336, 10.84, 5.366], [0.0, 2.168, 5.366], [-6.492, 6.445, 6.942], [2.217, 6.487, 6.905], [-2.123, 2.292, 7.013], [-2.196, 6.39, 6.955], [-2.206, 10.805, 6.875], [2.899, 8.645, 8.328], [-3.061, 4.372, 8.404], [-5.754, 8.65, 8.364], [-2.805, 8.66, 8.361], [-7.199, 4.216, 8.394], [0.331, 6.38, 10.756], [0.434, 10.232, 10.791], [-0.133, 3.083, 10.786], [-5.24, 5.754, 10.863], [-2.335, 4.982, 10.915], [2.728, 8.314, 10.962], [-2.358, 9.155, 10.958], [-2.992, 12.067, 10.992], [-5.854, 8.72, 10.996], [0.934, 4.579, 12.934], [-1.107, 6.328, 13.032], [2.067, 9.788, 13.054], [-0.526, 8.934, 13.046], [-4.557, 12.4, 13.046], [-6.28, 4.598, 13.063], [-1.647, 3.707, 13.051], [-3.695, 5.462, 13.064], [1.526, 7.182, 13.063], [-2.552, 10.65, 13.072], [-5.702, 7.18, 13.11], [-4.257, 2.854, 13.09], [-3.106, 8.061, 13.082], [-5.124, 9.794, 13.087], [0.358, 1.968, 13.108], [0.434, 6.052, 15.162], [-0.996, 10.392, 15.177], [1.021, 8.651, 15.167], [-0.12, 3.448, 15.186], [-6.209, 8.674, 15.199], [-2.734, 2.589, 15.185], [-1.589, 7.782, 15.199], [-2.144, 5.182, 15.202], [-3.601, 9.516, 15.209], [-0.713, 0.848, 15.209], [-3.026, 12.123, 15.213], [-4.175, 6.924, 15.216], [3.054, 6.925, 15.208], [-6.782, 6.054, 15.21], [-4.755, 4.321, 15.218], [-2.534, 10.666, 17.361], [-3.116, 8.065, 17.367], [-3.688, 5.464, 17.357], [-4.27, 2.859, 17.357], [-4.559, 12.402, 17.366], [-5.142, 9.8, 17.366], [-5.717, 7.204, 17.365], [-6.297, 4.594, 17.361], [2.084, 9.794, 17.358], [1.503, 7.194, 17.357], [0.93, 4.599, 17.352], [0.354, 1.999, 17.368], [-0.514, 8.929, 17.357], [-1.088, 6.331, 17.364], [-1.665, 3.725, 17.358], [-3.602, 9.526, 19.565], [-4.186, 6.924, 19.559], [-4.757, 4.321, 19.585], [-1.0, 10.395, 19.554], [3.045, 6.926, 19.558], [-6.203, 8.657, 19.57], [-6.779, 6.061, 19.555], [-3.023, 12.125, 19.562], [1.022, 8.659, 19.564], [0.442, 6.058, 19.562], [-0.133, 3.456, 19.564], [-0.71, 0.855, 19.562], [-1.578, 7.791, 19.56], [-2.154, 5.189, 19.552], [-2.734, 2.589, 19.557], [-2.536, 10.651, 21.743], [-3.11, 8.054, 21.733], [-3.684, 5.455, 21.726], [-4.266, 2.847, 21.726], [-4.558, 12.386, 21.733], [-5.135, 9.787, 21.738], [-5.713, 7.186, 21.747], [-6.297, 4.583, 21.725], [2.093, 9.782, 21.728], [1.514, 7.182, 21.73], [0.934, 4.584, 21.736], [0.357, 1.984, 21.735], [-0.507, 8.915, 21.726], [-1.084, 6.318, 21.735], [-1.661, 3.717, 21.742], [-3.599, 9.51, 23.939], [-4.176, 6.913, 23.916], [-4.755, 4.313, 23.914], [-0.997, 10.379, 23.913], [3.053, 6.906, 23.936], [-6.198, 8.643, 23.946], [-6.776, 6.047, 23.92], [-3.023, 12.113, 23.917], [1.027, 8.638, 23.94], [0.447, 6.038, 23.936], [-0.128, 3.44, 23.941], [-0.712, 0.834, 23.936], [-1.571, 7.777, 23.94], [-2.148, 5.174, 23.92], [-2.734, 2.573, 23.912]]}}, {"contact_face": "(0001)", "contact_strains_percent": [4.3, -1.9], "area_angstrom2": 112.8, "formula": "Ga54Os135Sb54", "electron_barrier_eV": 0.5, "hole_barrier_eV": 0.03, "interface_energy_J_per_m2": 1.67, "rough_electron_barriers_at_the_semiconductors_upper_and_lower_faces_from_the_field_in_its_middle_eV": [0.7, 0.3], "k_mesh": [4, 2, 1], "largest_force_eV_per_angstrom": 0.08, "relaxation_settled": true, "thickest_mixed_layer_angstrom": 0.1, "contact_atoms": 135, "contact_atoms_over_3.6_angstrom_from_the_semiconductors": 99, "structure_from_the_learned_potential": {"lattice_angstrom": [[4.336, 8.672, 0.0], [-8.672, 8.672, 0.0], [-1.181, 2.123, 43.901]], "species": ["Os", "Os", "Os", "Os", "Os", "Os", "Os", "Os", "Os", "Os", "Os", "Os", "Os", "Os", "Os", "Os", "Os", "Os", "Os", "Os", "Os", "Os", "Os", "Os", "Os", "Os", "Os", "Os", "Os", "Os", "Os", "Os", "Os", "Ga", "Ga", "Ga", "Ga", "Ga", "Ga", "Sb", "Sb", "Sb", "Sb", "Sb", "Sb", "Ga", "Sb", "Sb", "Sb", "Sb", "Sb", "Sb", "Ga", "Ga", "Ga", "Ga", "Ga", "Ga", "Sb", "Sb", "Sb", "Sb", "Sb", "Sb", "Ga", "Ga", "Ga", "Ga", "Ga", "Ga", "Sb", "Sb", "Sb", "Sb", "Sb", "Sb", "Ga", "Ga", "Ga", "Ga", "Ga", "Ga", "Sb", "Sb", "Sb", "Sb", "Sb", "Sb", "Ga", "Ga", "Ga", "Ga", "Ga", "Ga", "Sb", "Sb", "Sb", "Sb", "Sb", "Sb", "Ga", "Ga", "Ga", "Ga", "Ga", "Ga", "Sb", "Sb", "Sb", "Sb", "Sb", "Sb", "Ga", "Ga", "Ga", "Ga", "Ga", "Ga", "Sb", "Sb", "Sb", "Sb", "Sb", "Sb", "Ga", "Ga", "Ga", "Ga", "Ga", "Sb", "Sb", "Sb", "Sb", "Sb", "Sb", "Ga", "Ga", "Ga", "Ga", "Ga", "Ga", "Os", "Os", "Os", "Os", "Os", "Os", "Os", "Os", "Os", "Os", "Os", "Os", "Os", "Os", "Os", "Os", "Os", "Os", "Os", "Os", "Os", "Os", "Os", "Os", "Os", "Os", "Os", "Os", "Os", "Os", "Os", "Os", "Os", "Os", "Os", "Os", "Os", "Os", "Os", "Os", "Os", "Os", "Os", "Os", "Os", "Os", "Os", "Os", "Os", "Os", "Os", "Os", "Os", "Os", "Os", "Os", "Os", "Os", "Os", "Os", "Os", "Os", "Os", "Os", "Os", "Os", "Os", "Os", "Os", "Os", "Os", "Os", "Os", "Os", "Os", "Os", "Os", "Os", "Os", "Os", "Os", "Os", "Os", "Os", "Os", "Os", "Os", "Os", "Os", "Os", "Os", "Os", "Os", "Os", "Os", "Os", "Os", "Os", "Os", "Os", "Os", "Os"], "cartesian_positions_angstrom": [[1.864, 6.541, -16.803], [0.091, 4.496, -16.789], [-1.69, 2.478, -16.788], [0.843, 9.1, -16.777], [-5.784, 12.674, -16.775], [3.652, 8.59, -16.779], [-2.734, 5.027, -16.76], [-3.998, 14.72, -16.76], [-1.195, 14.213, -16.752], [-7.578, 10.63, -16.752], [-6.551, 8.101, -16.74], [-3.726, 7.576, -16.737], [-0.165, 11.654, -16.735], [-0.931, 7.041, -16.733], [-4.764, 10.129, -16.725], [-2.946, 12.158, -16.725], [-1.949, 9.614, -16.707], [2.097, 8.092, -14.728], [-5.584, 14.236, -14.67], [-4.527, 11.718, -14.655], [1.146, 10.64, -14.654], [-3.781, 16.294, -14.652], [-5.242, 7.079, -14.64], [-2.713, 13.748, -14.643], [1.403, 3.502, -14.648], [-0.615, 8.594, -14.626], [0.386, 6.03, -14.637], [-3.507, 9.118, -14.61], [-0.443, 1.452, -14.642], [-4.312, 4.581, -14.621], [-2.484, 6.56, -14.576], [-6.305, 9.656, -14.567], [-1.647, 11.159, -14.538], [-1.443, 4.03, -14.57], [2.315, 9.382, -12.619], [-1.949, 9.458, -12.568], [1.643, 4.981, -12.566], [-6.488, 8.009, -12.566], [-2.75, 12.414, -12.513], [-4.246, 14.794, -12.438], [-0.744, 6.914, -12.42], [0.15, 11.641, -12.402], [-4.028, 6.189, -12.39], [-4.712, 10.337, -12.349], [0.808, 2.122, -12.371], [-1.658, 2.291, -10.608], [2.202, 8.228, -10.06], [-2.089, 4.752, -9.928], [2.087, 5.057, -9.898], [-6.459, 7.619, -9.91], [-2.129, 9.517, -9.873], [-2.18, 12.525, -9.84], [-4.401, 8.692, -8.593], [-8.564, 8.591, -8.573], [0.051, 8.734, -8.5], [-4.419, 13.0, -8.466], [0.023, 4.403, -8.375], [-4.223, 4.341, -8.394], [0.025, 2.126, -6.976], [-0.016, 6.586, -6.875], [0.042, 10.846, -6.88], [-4.315, 6.553, -6.919], [-4.402, 10.815, -6.936], [-4.339, 15.162, -6.888], [-2.168, 15.176, -5.366], [-6.504, 10.84, -5.366], [2.168, 6.504, -5.366], [2.168, 10.84, -5.366], [-2.168, 6.504, -5.366], [-2.168, 10.84, -5.366], [-6.504, 8.672, -3.833], [-6.504, 13.008, -3.833], [2.168, 8.672, -3.833], [-2.168, 4.336, -3.833], [-2.168, 8.672, -3.833], [-2.168, 13.008, -3.833], [0.0, 13.008, -2.3], [-4.336, 8.672, -2.3], [-4.336, 13.008, -2.3], [4.336, 8.672, -2.3], [0.0, 4.336, -2.3], [0.0, 8.672, -2.3], [-4.336, 6.504, -0.766], [-4.336, 10.84, -0.766], [-4.336, 15.176, -0.766], [0.0, 2.168, -0.766], [0.0, 6.504, -0.766], [0.0, 10.84, -0.766], [2.168, 10.84, 0.766], [-2.168, 6.504, 0.766], [-2.168, 10.84, 0.766], [-2.168, 15.176, 0.766], [-6.504, 10.84, 0.766], [2.168, 6.504, 0.766], [-2.168, 4.336, 2.3], [-2.168, 8.672, 2.3], [-2.168, 13.008, 2.3], [-6.504, 8.672, 2.3], [-6.504, 13.008, 2.3], [2.168, 8.672, 2.3], [4.336, 8.672, 3.833], [0.0, 4.336, 3.833], [0.0, 8.672, 3.833], [0.0, 13.008, 3.833], [-4.336, 8.672, 3.833], [-4.336, 13.008, 3.833], [0.0, 2.168, 5.366], [0.0, 6.504, 5.366], [0.0, 10.84, 5.366], [-4.336, 6.504, 5.366], [-4.336, 10.84, 5.366], [-4.336, 15.176, 5.366], [-2.174, 15.055, 6.959], [-6.514, 10.992, 6.971], [2.196, 6.412, 6.925], [2.167, 10.794, 6.901], [-2.184, 6.47, 6.817], [-2.159, 10.955, 6.919], [-2.178, 8.643, 8.294], [-2.006, 4.348, 8.374], [2.078, 8.612, 8.436], [-6.552, 8.684, 8.403], [-6.252, 13.079, 8.633], [-2.399, 12.967, 8.639], [-4.287, 4.345, 9.674], [-0.152, 7.739, 9.768], [0.114, 5.227, 9.814], [-4.322, 8.597, 9.818], [-0.075, 0.168, 9.967], [-4.876, 5.99, 11.85], [-3.414, 15.532, 11.876], [-6.182, 10.558, 11.936], [1.265, 11.61, 11.953], [-1.911, 10.946, 11.972], [1.975, 7.537, 12.043], [-4.23, 12.79, 12.105], [-1.26, 5.188, 12.127], [1.311, 4.594, 12.147], [-0.862, 8.058, 12.147], [-0.47, 1.308, 12.156], [-3.846, 8.687, 12.207], [-2.107, 9.184, 14.14], [-5.925, 12.239, 14.176], [-0.288, 11.215, 14.191], [3.527, 8.156, 14.217], [-2.837, 4.56, 14.218], [-3.916, 7.092, 14.233], [0.703, 8.648, 14.242], [-7.675, 10.192, 14.249], [-1.873, 2.028, 14.252], [-4.978, 9.696, 14.252], [-3.146, 11.739, 14.254], [-4.117, 14.276, 14.262], [-1.09, 6.597, 14.264], [-1.343, 13.754, 14.274], [-0.078, 4.076, 14.287], [1.707, 6.092, 14.286], [-6.713, 7.635, 14.288], [-3.628, 8.683, 16.323], [-0.063, 12.757, 16.326], [-0.855, 8.187, 16.336], [-5.418, 6.641, 16.341], [-1.852, 10.718, 16.337], [-5.668, 13.781, 16.349], [-2.629, 6.137, 16.34], [1.985, 7.672, 16.351], [1.23, 3.075, 16.354], [-0.577, 1.038, 16.354], [-1.626, 3.584, 16.352], [-4.681, 11.245, 16.352], [0.937, 10.214, 16.348], [-2.887, 13.279, 16.358], [0.175, 5.626, 16.361], [-3.899, 15.836, 16.363], [-6.453, 9.198, 16.371], [-0.073, 4.077, 18.517], [-1.102, 6.637, 18.518], [-2.117, 9.184, 18.512], [-3.898, 7.146, 18.518], [-4.913, 9.69, 18.517], [-5.936, 12.245, 18.526], [1.72, 6.122, 18.519], [0.688, 8.668, 18.514], [-0.333, 11.223, 18.511], [-3.134, 11.73, 18.515], [-4.156, 14.287, 18.53], [3.499, 8.166, 18.524], [-1.864, 2.04, 18.518], [-2.887, 4.593, 18.517], [-1.343, 13.772, 18.518], [-6.703, 7.649, 18.527], [-7.726, 10.208, 18.524], [0.181, 5.629, 20.666], [-0.844, 8.181, 20.667], [-1.862, 10.73, 20.669], [-3.646, 8.691, 20.672], [-4.663, 11.24, 20.673], [-5.684, 13.791, 20.677], [1.967, 7.67, 20.67], [0.942, 10.22, 20.666], [-0.078, 12.77, 20.669], [-2.877, 13.28, 20.67], [-3.898, 15.833, 20.676], [-0.583, 1.04, 20.672], [-1.606, 3.59, 20.667], [-2.63, 6.14, 20.669], [-5.43, 6.649, 20.672], [-6.448, 9.202, 20.673], [1.203, 3.081, 20.674], [-0.074, 4.082, 22.825], [-1.098, 6.632, 22.819], [-2.12, 9.184, 22.827], [-3.904, 7.145, 22.826], [-4.92, 9.696, 22.834], [-5.937, 12.244, 22.834], [1.715, 6.12, 22.826], [0.688, 8.671, 22.819], [-0.338, 11.224, 22.825], [-3.136, 11.735, 22.831], [-4.15, 14.283, 22.832], [3.501, 8.163, 22.824], [-1.859, 2.04, 22.82], [-2.883, 4.593, 22.821], [-1.353, 13.776, 22.832], [-6.706, 7.657, 22.833], [-7.723, 10.207, 22.829], [0.178, 5.626, 24.971], [-0.852, 8.179, 24.969], [-1.874, 10.729, 24.985], [-3.644, 8.69, 24.987], [-4.661, 11.245, 24.994], [-5.672, 13.787, 24.986], [1.972, 7.669, 24.968], [0.941, 10.222, 24.959], [-0.08, 12.775, 24.974], [-2.876, 13.276, 24.994], [-3.9, 15.829, 24.983], [-0.578, 1.039, 24.974], [-1.605, 3.59, 24.967], [-2.634, 6.145, 24.98], [-5.436, 6.649, 24.986], [-6.452, 9.208, 24.99], [1.201, 3.084, 24.988]]}, "structure_relaxed_in_r2scan": {"lattice_angstrom": [[4.336, 8.672, 0.0], [-8.672, 8.672, 0.0], [-1.195, 2.106, 43.823]], "species": ["Os", "Os", "Os", "Os", "Os", "Os", "Os", "Os", "Os", "Os", "Os", "Os", "Os", "Os", "Os", "Os", "Os", "Os", "Os", "Os", "Os", "Os", "Os", "Os", "Os", "Os", "Os", "Os", "Os", "Os", "Os", "Os", "Os", "Ga", "Ga", "Ga", "Ga", "Ga", "Ga", "Sb", "Sb", "Sb", "Sb", "Sb", "Sb", "Ga", "Sb", "Sb", "Sb", "Sb", "Sb", "Sb", "Ga", "Ga", "Ga", "Ga", "Ga", "Ga", "Sb", "Sb", "Sb", "Sb", "Sb", "Sb", "Ga", "Ga", "Ga", "Ga", "Ga", "Ga", "Sb", "Sb", "Sb", "Sb", "Sb", "Sb", "Ga", "Ga", "Ga", "Ga", "Ga", "Ga", "Sb", "Sb", "Sb", "Sb", "Sb", "Sb", "Ga", "Ga", "Ga", "Ga", "Ga", "Ga", "Sb", "Sb", "Sb", "Sb", "Sb", "Sb", "Ga", "Ga", "Ga", "Ga", "Ga", "Ga", "Sb", "Sb", "Sb", "Sb", "Sb", "Sb", "Ga", "Ga", "Ga", "Ga", "Ga", "Ga", "Sb", "Sb", "Sb", "Sb", "Sb", "Sb", "Ga", "Ga", "Ga", "Ga", "Ga", "Sb", "Sb", "Sb", "Sb", "Sb", "Sb", "Ga", "Ga", "Ga", "Ga", "Ga", "Ga", "Os", "Os", "Os", "Os", "Os", "Os", "Os", "Os", "Os", "Os", "Os", "Os", "Os", "Os", "Os", "Os", "Os", "Os", "Os", "Os", "Os", "Os", "Os", "Os", "Os", "Os", "Os", "Os", "Os", "Os", "Os", "Os", "Os", "Os", "Os", "Os", "Os", "Os", "Os", "Os", "Os", "Os", "Os", "Os", "Os", "Os", "Os", "Os", "Os", "Os", "Os", "Os", "Os", "Os", "Os", "Os", "Os", "Os", "Os", "Os", "Os", "Os", "Os", "Os", "Os", "Os", "Os", "Os", "Os", "Os", "Os", "Os", "Os", "Os", "Os", "Os", "Os", "Os", "Os", "Os", "Os", "Os", "Os", "Os", "Os", "Os", "Os", "Os", "Os", "Os", "Os", "Os", "Os", "Os", "Os", "Os", "Os", "Os", "Os", "Os", "Os", "Os"], "cartesian_positions_angstrom": [[1.879, 6.562, -16.776], [0.116, 4.505, -16.777], [-1.672, 2.5, -16.769], [0.871, 9.11, -16.747], [-5.755, 12.675, -16.747], [3.673, 8.599, -16.761], [-2.716, 5.04, -16.744], [-3.976, 14.733, -16.744], [-1.179, 14.223, -16.727], [-7.569, 10.653, -16.724], [-6.528, 8.114, -16.72], [-3.714, 7.596, -16.721], [-0.129, 11.669, -16.704], [-0.914, 7.051, -16.708], [-4.74, 10.146, -16.705], [-2.94, 12.18, -16.706], [-1.94, 9.627, -16.69], [2.141, 8.121, -14.699], [-5.547, 14.261, -14.672], [-4.51, 11.712, -14.644], [1.156, 10.655, -14.632], [-3.758, 16.29, -14.655], [-5.221, 7.092, -14.64], [-2.704, 13.758, -14.63], [1.435, 3.517, -14.638], [-0.625, 8.61, -14.624], [0.405, 6.043, -14.623], [-3.492, 9.149, -14.599], [-0.415, 1.459, -14.632], [-4.308, 4.593, -14.595], [-2.474, 6.59, -14.571], [-6.293, 9.675, -14.52], [-1.626, 11.18, -14.542], [-1.424, 4.047, -14.598], [2.35, 9.366, -12.586], [-1.905, 9.458, -12.546], [1.686, 4.989, -12.575], [-6.492, 8.012, -12.54], [-2.802, 12.423, -12.502], [-4.24, 14.825, -12.418], [-0.711, 6.936, -12.402], [0.135, 11.616, -12.387], [-4.021, 6.232, -12.395], [-4.671, 10.297, -12.327], [0.832, 2.104, -12.366], [-1.747, 2.233, -10.559], [2.177, 8.01, -10.078], [-2.105, 4.716, -9.952], [2.064, 5.003, -9.894], [-6.455, 7.647, -9.901], [-2.12, 9.484, -9.863], [-2.181, 12.44, -9.841], [-4.403, 8.703, -8.57], [-8.586, 8.603, -8.594], [0.077, 8.716, -8.487], [-4.398, 13.005, -8.451], [-0.02, 4.396, -8.345], [-4.236, 4.329, -8.403], [0.017, 2.118, -6.968], [-0.019, 6.577, -6.863], [0.04, 10.834, -6.882], [-4.318, 6.546, -6.928], [-4.399, 10.819, -6.922], [-4.341, 15.179, -6.899], [-2.168, 15.176, -5.366], [-6.504, 10.84, -5.366], [2.168, 6.504, -5.366], [2.168, 10.84, -5.366], [-2.168, 6.504, -5.366], [-2.168, 10.84, -5.366], [-6.504, 8.672, -3.833], [-6.504, 13.008, -3.833], [2.168, 8.672, -3.833], [-2.168, 4.336, -3.833], [-2.168, 8.672, -3.833], [-2.168, 13.008, -3.833], [0.0, 13.008, -2.3], [-4.336, 8.672, -2.3], [-4.336, 13.008, -2.3], [4.336, 8.672, -2.3], [0.0, 4.336, -2.3], [0.0, 8.672, -2.3], [-4.336, 6.504, -0.766], [-4.336, 10.84, -0.766], [-4.336, 15.176, -0.766], [0.0, 2.168, -0.766], [0.0, 6.504, -0.766], [0.0, 10.84, -0.766], [2.168, 10.84, 0.766], [-2.168, 6.504, 0.766], [-2.168, 10.84, 0.766], [-2.168, 15.176, 0.766], [-6.504, 10.84, 0.766], [2.168, 6.504, 0.766], [-2.168, 4.336, 2.3], [-2.168, 8.672, 2.3], [-2.168, 13.008, 2.3], [-6.504, 8.672, 2.3], [-6.504, 13.008, 2.3], [2.168, 8.672, 2.3], [4.336, 8.672, 3.833], [0.0, 4.336, 3.833], [0.0, 8.672, 3.833], [0.0, 13.008, 3.833], [-4.336, 8.672, 3.833], [-4.336, 13.008, 3.833], [0.0, 2.168, 5.366], [0.0, 6.504, 5.366], [0.0, 10.84, 5.366], [-4.336, 6.504, 5.366], [-4.336, 10.84, 5.366], [-4.336, 15.176, 5.366], [-2.166, 15.089, 6.938], [-6.515, 11.022, 6.97], [2.186, 6.412, 6.937], [2.167, 10.782, 6.898], [-2.186, 6.448, 6.813], [-2.159, 10.976, 6.892], [-2.179, 8.649, 8.241], [-2.022, 4.327, 8.393], [2.08, 8.618, 8.45], [-6.545, 8.714, 8.402], [-6.236, 13.085, 8.682], [-2.445, 12.999, 8.595], [-4.341, 4.384, 9.632], [-0.176, 7.838, 9.76], [0.074, 5.3, 9.831], [-4.29, 8.613, 9.79], [-0.058, 0.185, 9.967], [-4.862, 5.946, 11.835], [-3.304, 15.494, 11.832], [-6.175, 10.543, 12.013], [1.334, 11.596, 12.0], [-1.908, 10.975, 12.0], [2.018, 7.545, 12.068], [-4.26, 12.8, 12.122], [-1.238, 5.192, 12.156], [1.307, 4.614, 12.18], [-0.836, 8.081, 12.152], [-0.466, 1.237, 12.193], [-3.812, 8.677, 12.189], [-2.109, 9.178, 14.173], [-5.928, 12.245, 14.251], [-0.282, 11.223, 14.211], [3.497, 8.157, 14.272], [-2.817, 4.559, 14.261], [-3.93, 7.098, 14.243], [0.723, 8.638, 14.264], [-7.686, 10.197, 14.286], [-1.858, 2.03, 14.294], [-4.96, 9.69, 14.279], [-3.161, 11.747, 14.276], [-4.117, 14.286, 14.285], [-1.094, 6.605, 14.281], [-1.348, 13.763, 14.292], [-0.068, 4.096, 14.312], [1.723, 6.099, 14.317], [-6.754, 7.644, 14.293], [-3.63, 8.684, 16.345], [-0.067, 12.765, 16.341], [-0.843, 8.193, 16.357], [-5.434, 6.652, 16.35], [-1.864, 10.73, 16.359], [-5.665, 13.79, 16.382], [-2.633, 6.147, 16.364], [1.974, 7.672, 16.385], [1.214, 3.086, 16.392], [-0.575, 1.043, 16.39], [-1.609, 3.59, 16.38], [-4.67, 11.243, 16.376], [0.935, 10.214, 16.367], [-2.883, 13.282, 16.373], [0.177, 5.632, 16.388], [-3.899, 15.843, 16.387], [-6.449, 9.2, 16.393], [-0.074, 4.089, 18.507], [-1.101, 6.646, 18.498], [-2.118, 9.19, 18.49], [-3.9, 7.15, 18.492], [-4.906, 9.693, 18.507], [-5.933, 12.252, 18.511], [1.721, 6.127, 18.512], [0.689, 8.681, 18.509], [-0.336, 11.233, 18.49], [-3.125, 11.74, 18.501], [-4.15, 14.292, 18.515], [3.498, 8.173, 18.512], [-1.859, 2.044, 18.506], [-2.888, 4.605, 18.494], [-1.338, 13.783, 18.5], [-6.7, 7.66, 18.511], [-7.723, 10.213, 18.51], [0.183, 5.634, 20.654], [-0.847, 8.184, 20.654], [-1.863, 10.73, 20.664], [-3.639, 8.688, 20.662], [-4.659, 11.239, 20.662], [-5.681, 13.79, 20.666], [1.966, 7.671, 20.666], [0.942, 10.225, 20.654], [-0.078, 12.771, 20.658], [-2.87, 13.28, 20.666], [-3.894, 15.832, 20.667], [-0.58, 1.042, 20.666], [-1.605, 3.59, 20.656], [-2.629, 6.142, 20.678], [-5.429, 6.65, 20.659], [-6.445, 9.202, 20.664], [1.202, 3.082, 20.669], [-0.067, 4.081, 22.807], [-1.085, 6.626, 22.795], [-2.115, 9.184, 22.81], [-3.908, 7.145, 22.804], [-4.91, 9.693, 22.814], [-5.933, 12.24, 22.805], [1.722, 6.117, 22.805], [0.69, 8.676, 22.8], [-0.337, 11.221, 22.804], [-3.132, 11.733, 22.809], [-4.147, 14.283, 22.807], [3.504, 8.162, 22.796], [-1.853, 2.035, 22.801], [-2.881, 4.59, 22.792], [-1.346, 13.776, 22.816], [-6.702, 7.653, 22.809], [-7.717, 10.204, 22.804], [0.19, 5.62, 24.938], [-0.851, 8.181, 24.941], [-1.872, 10.721, 24.976], [-3.635, 8.686, 24.961], [-4.66, 11.237, 24.968], [-5.664, 13.775, 24.958], [1.976, 7.663, 24.957], [0.946, 10.218, 24.946], [-0.076, 12.768, 24.947], [-2.867, 13.272, 24.984], [-3.9, 15.824, 24.96], [-0.562, 1.028, 24.952], [-1.602, 3.584, 24.938], [-2.63, 6.138, 24.952], [-5.434, 6.642, 24.957], [-6.451, 9.202, 24.968], [1.203, 3.08, 24.974]]}}], "notes_on_the_results": {"notes": ["at electron barriers under 0.20 eV the Fermi level is inside r²SCAN's own conduction band, whose electrons may hold the barrier up", "at hole barriers under −0.07 eV the Fermi level is inside r²SCAN's own valence band, whose holes may hold the barrier up", "the search could add or remove atoms at the chemical potentials given, as if from a reservoir, and the interface energy includes what that gained; had the two crystals been their only source, with pure elements left over, the same cells would give 1.66 J/m², or less if those elements reacted in turn", "the calculated gap is 0.2 to 0.4 eV narrower than the measured one"]}, "run_times": ["structure search with the learned potential PET-MAD, 5 runs (141 to 243 atoms): 827 to 1,272 s each on 16 vCPUs (AMD EPYC).", "r²SCAN relaxation in our DFT code (141 atoms): 233 s on 16 vCPUs (AMD EPYC).", "r²SCAN single point in our DFT code (141 atoms): 298 s on 60 vCPUs (AMD EPYC).", "r²SCAN relaxation in our DFT code, 2 runs (197 to 243 atoms): 327 to 372 s each on 60 vCPUs (Intel Xeon).", "r²SCAN single point in our DFT code, 2 runs (197 to 243 atoms): 253 to 255 s each on 60 vCPUs (Intel Xeon)."]}